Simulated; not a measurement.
{"formula": "LaSn2S4", "space_group": "Cmcm", "property": "Bader charges", "method": {"name": "r²SCAN+rVV10, with Bader's analysis of the density", "program": "our DFT code", "known_error": "In our tests on over 100 crystals, our DFT code's and VASP's mean charges of an element differed by 0.01 e in the median, and by about 0.3 e at most, in perchlorates, where our DFT code's match a calculation with all the electrons."}, "notes": ["Sites are numbered by element in the order of the structure's list, and are given only where an element's atoms differ by 0.05 e or more.", "A Bader charge is not an oxidation state: in a salt it's usually smaller, and in an alloy it also counts how the atoms share the space.", "Our own script averages the atoms' charges, and gives any maximum of the density on a bond between two like atoms of a non-metal or metalloid to those atoms.", "Electrons between the atoms, as in an electride, count as an atom's unless the density has a maximum there.", "The values leave out spin–orbit coupling."], "structure": {"cell": {"a": 3.976, "b": 12.841, "c": 13.305}, "sites": [["La", "4c", 0, 0.1134, 0.25], ["Sn", "8f", 0, 0.3686, 0.0644], ["S", "4a", 0, 0, 0], ["S", "4c", 0, 0.4544, 0.25], ["S", "8f", 0, 0.2767, 0.6216]], "relaxed_in": "r²SCAN+rVV10", "starting_structure": "a calculated one from the Alexandria database"}, "values": {"mean_charges_e": {"La": 1.9, "Sn": 1.24, "S": -1.09}, "charges_of_unlike_sites_e": {"S1": -1.05, "S2": -1.11, "S3": -1.11}, "mean_basin_volumes_Å3": {"La": 21.6, "Sn": 19.2, "S": 27.5}}, "ground_state": {"method": "r²SCAN+rVV10", "program": "our DFT code", "energy_above_hull_meV_per_atom": 126, "magnetic_order": "none"}, "run_times": {"this_property": ["Our DFT code, r²SCAN+rVV10 single point with Bader charges (14 atoms, 324 k-points): 31 s on 16 vCPUs (Intel Xeon)."]}}